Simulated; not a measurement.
{"formula": "Nb4C2SbS", "space_group": "P-6m2", "property": "electric field gradients and quadrupole couplings", "method": {"name": "r²SCAN", "program": "dft", "known_error": "In our tests on 74 crystals, 83 quadrupole couplings of various elements lay typically 10% from the measured ones, and within 25% four times in five, though small ones can be far off."}, "notes": ["The gradients are for atoms at rest. Vzz is the tensor's principal value of largest size. A coupling is the size of eQVzz/h, for the isotope's tabulated quadrupole moment Q (Stone, IAEA, INDC(NDS)-0833, 2021). A site's number counts its element's sites in the structure's order.", "Spin–orbit coupling is left out, which can move the gradients at and beside Sb. In our tests it moved some heavy elements' by next to nothing, and Bi's in Bi₂Se₃ by over half.", "At Nb1, Nb2, C and S, a coarser mesh of k-points may change the gradient by up to a quarter, or by 0.04 × 10²¹ V/m² where it is small."], "structure": {"cell": {"a": 3.343, "c": 12.269}, "sites": [["Nb", "2g", 0, 0, 0.357], ["Nb", "2h", "1/3", "2/3", 0.1788], ["C", "2i", "2/3", "1/3", 0.2652], ["Sb", "1a", 0, 0, 0], ["S", "1d", "1/3", "2/3", 0.5]], "relaxed_in": "r²SCAN", "starting_structure": "a calculated one from the Open Quantum Materials Database"}, "values": {"sites": {"Nb1": {"Vzz_1e21_V_per_m2": 1.44, "asymmetry": 0.0, "isotope": "93Nb", "quadrupole_coupling_size_MHz": 11.2, "highest_NQR_line_MHz": 1.86}, "Nb2": {"Vzz_1e21_V_per_m2": 2.4, "asymmetry": 0.0, "isotope": "93Nb", "quadrupole_coupling_size_MHz": 18.6, "highest_NQR_line_MHz": 3.09}, "C": {"Vzz_1e21_V_per_m2": 0.37, "asymmetry": 0.0}, "Sb": {"Vzz_1e21_V_per_m2": -16.0, "asymmetry": 0.0, "Vzz_axis": "along c", "isotope": "121Sb", "quadrupole_coupling_size_MHz": 210, "highest_NQR_line_MHz": 63.0}, "S": {"Vzz_1e21_V_per_m2": 2.57, "asymmetry": 0.0, "isotope": "33S", "quadrupole_coupling_size_MHz": 4.31, "highest_NQR_line_MHz": 2.15}}}, "ground_state": {"method": "r²SCAN", "program": "dft", "energy_above_hull_meV_per_atom": 39, "magnetic_order": "none"}, "notes_on_the_results": {"notes": ["By Löwdin's projections, Sb's p orbital along the axis of Vzz holds 1.28 electrons, and the two across it 1.11 each on average. These counts move charge from anions to cations, so they compare only between sites with like neighbours, and to about 0.03 electron. In our tests an imbalance of under 0.2 electron followed the gradient poorly."]}, "run_times": {"this_property": ["r²SCAN single point with electric field gradients (8 atoms, 4,032 k-points): 13 s on 16 vCPUs (AMD EPYC).", "r²SCAN single point with electric field gradients (8 atoms, 2,166 k-points): 35 s on 4 vCPUs (AMD EPYC).", "r²SCAN single point (8 atoms, 900 k-points): 23 s on 4 vCPUs (AMD EPYC).", "Together these used 7.3 vCPU-minutes."]}}